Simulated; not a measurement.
{"formula": "Ti2MnFe", "space_group": "P4/mmm", "property": "Bader charges", "method": {"name": "r²SCAN, with Bader's analysis of the density", "program": "our DFT code", "known_error": "In our tests on over 100 crystals, our DFT code's and VASP's mean charges of an element differed by 0.01 e in the median, and by about 0.3 e at most, in perchlorates, where our DFT code's match a calculation with all the electrons."}, "notes": ["A Bader charge is not an oxidation state: in a salt it's usually smaller, and in an alloy it also counts how the atoms share the space.", "Our own script averages the atoms' charges, and gives any maximum of the density on a bond between two like atoms of a non-metal or metalloid to those atoms.", "Electrons between the atoms, as in an electride, count as an atom's unless the density has a maximum there.", "The remaining notes are on the crystal's structure and ground state.", "r²SCAN puts the magnetic metals Cr, Fe and Co too low in energy beside many of their compounds, so one that has been made can seem unstable, most of all where that element is among its competing phases.", "r²SCAN can give a metal moments that are too large, or that the real one lacks, and can choose the wrong order."], "structure": {"cell": {"a": 2.992, "c": 6.177}, "sites": [["Ti", "2g", 0, 0, 0.2608], ["Mn", "1c", 0.5, 0.5, 0], ["Fe", "1d", 0.5, 0.5, 0.5]], "relaxed_in": "r²SCAN", "starting_structure": "a calculated one from the Open Quantum Materials Database"}, "values": {"mean_charges_e": {"Ti": 1.14, "Mn": -1.0, "Fe": -1.27}, "mean_basin_volumes_Å3": {"Ti": 10.5, "Mn": 17.4, "Fe": 16.9}}, "ground_state": {"method": "r²SCAN", "program": "our DFT code", "energy_above_hull_meV_per_atom": 9, "magnetic_order": "ferrimagnetic"}, "run_times": {"this_property": ["Our DFT code, r²SCAN single point with Bader charges (4 atoms, 3,872 k-points, spin-polarised): 82 s on 4 vCPUs (AMD EPYC)."]}}